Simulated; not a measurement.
{"formula": "Sr3Zn2Ga", "space_group": "P4/mmm", "property": "orbital make-up of the electronic states", "method": {"name": "r²SCAN, with Löwdin's projections of the states", "program": "our DFT code", "known_error": "In our tests on 61 crystals, our DFT code and VASP agreed within 0.05 eV on a centre and 1 point on a share nine times in ten, but another choice of orbitals often changes a share by 10 to 60% of itself, and typically moves a centre by 0.1 eV, or by 0.3 for an early metal's d and 0.7 for a metal's p."}, "notes": ["Our DFT code projects the states on free atoms' orbitals, made orthogonal by Löwdin's method, and our own script averages over energy, so counts and shares are approximate.", "A shell's centre is the mean energy of the middle 80% of its filled states, over all its element's atoms, and its marks are the means around their 10% and 90% points. Its count includes its share of the bonds, so a formally empty shell has one too.", "In our tests against measurement (in arXiv:1505.05245 and arXiv:2007.11150), r²SCAN put the d states of Zn and Cd 1.6 to 3.2 eV too high.", "Energies are from the Fermi level, and states are counted down to −17 eV. A shell may have gaps between its marks, so its centre is a mean and needn't be a level. Weight in a distant band can pull a mark far out, and the centre too.", "Densities of states are of both spins, and are converged to about 5%, except beside narrow peaks and in dips. Those at the Fermi level are averaged over about 0.1 eV, so beside a steep edge they take in its tail.", "The rest of the states lies in shells that aren't named, such as most elements' outer s, or in no orbital, as between the atoms. Most metals' empty p shells aren't projected on, so their neighbours' counts and shares take in part of that weight.", "The empty d shell of Sr is projected on for the shares, and not for the counts.", "The d shell of Sr is wide enough to take in part of the neighbours' states, so its weight at the Fermi level can be too high."], "structure": {"cell": {"a": 3.888, "c": 11.628}, "sites": [["Sr", "1a", 0, 0, 0], ["Sr", "2g", 0, 0, 0.3352], ["Zn", "2h", 0.5, 0.5, 0.1694], ["Ga", "1d", 0.5, 0.5, 0.5]], "relaxed_in": "r²SCAN", "starting_structure": "a calculated one from the Alexandria database"}, "values": {"filled_shells": {"Zn 3d": {"electrons_per_atom": 10.0, "centre_eV": -7.21, "lower_mark_eV": -7.3, "upper_mark_eV": -7.2}, "Ga 4s": {"electrons_per_atom": 1.7, "centre_eV": -5.61, "lower_mark_eV": -6.6, "upper_mark_eV": -3.3}, "Ga 4p": {"electrons_per_atom": 2.9, "centre_eV": -1.03, "lower_mark_eV": -2.8, "upper_mark_eV": -0.2}}, "states_at_the_fermi_level_per_eV_per_atom": 0.59, "mean_states_per_eV_per_atom_in_ranges_from_the_fermi_level": {"−1.5 to 0 eV": 0.66, "−0.3 to 0 eV": 0.65, "0 to 0.3 eV": 0.56, "0 to 1.5 eV": 0.54}, "shares_at_the_fermi_level_percent": {"Sr 4d": 51, "Ga 4p": 20, "Ga 4s": 1, "the rest": 28}, "states_at_the_fermi_level_per_eV_per_atom_of_its_element": {"Sr 4d": 0.6, "Zn 3d": 0.004, "Ga 4s": 0.037, "Ga 4p": 0.73}}, "ground_state": {"method": "r²SCAN", "program": "our DFT code", "energy_above_hull_meV_per_atom": 60, "magnetic_order": "none"}, "notes_on_the_results": {"notes": ["Within 1.5 eV of the Fermi level the density of states, per eV and atom and averaged over about 0.1 eV, is highest (1.04) at −0.65 eV. It stays above half of that from −1.08 to +0.68 eV. Within 1.5 eV of the Fermi level it is lowest (0.34) at the lower end of that range."]}, "run_times": {"this_property": ["Our DFT code, r²SCAN single point with density of states, 2 runs (6 atoms, 243 k-points, 1,734-point k-mesh for the density of states): 38 to 39 s each on 4 vCPUs (AMD EPYC).", "Of these, the runs added for the analysis of the shells (methods run: r²SCAN) used 2.5 vCPU-minutes.", "Of these, the runs added for the analysis of the Fermi level (methods run: r²SCAN) used 2.6 vCPU-minutes.", "A calculation may also rest on runs that weren't added for it."]}}